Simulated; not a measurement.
{"formula": "SrLaFe2O6", "space_group": "R32", "property": "orbital make-up of the electronic states", "method": {"name": "r²SCAN+U (U = 2.5 eV on Fe), with Löwdin's projections of the states", "program": "our DFT code", "known_error": "In our tests on eleven compounds of Cr to Ni, VASP's U, which acts on other orbitals than our DFT code's, gave the d states 1 to 9 points more of the valence edge, in one made the lowest empty state another band's, and moved the d states' centre up by up to 0.4 eV and the anion's p down by up to 0.6 in the five where those were compared, while another choice of orbitals often changes a share by 10 to 60% of itself."}, "notes": ["Our DFT code projects the states on free atoms' orbitals, made orthogonal by Löwdin's method, and our own script averages over energy, so counts and shares are approximate.", "A shell's centre is the mean energy of the middle 80% of its filled states, over all its element's atoms, and its marks are the means around their 10% and 90% points. Its count includes its share of the bonds, so a formally empty shell has one too.", "What a shell has below the lowest energy that is counted, as in the 2s bands of N, O and F, is left out, so its count can be short.", "Energies are from the Fermi level, and states are counted down to −12 eV. A shell may have gaps between its marks, so its centre is a mean and needn't be a level. Weight in a distant band can pull a mark far out, and the centre too.", "The U lowers the filled states of the shell that it acts on and raises the empty ones, so these figures depend on its size.", "Densities of states are of both spins, and are converged to about 5%, except beside narrow peaks and in dips. Those at the Fermi level are averaged over about 0.1 eV, so beside a steep edge they take in its tail.", "The rest of the states lies in shells that aren't named, such as most elements' outer s, or in no orbital, as between the atoms. Most metals' empty p shells aren't projected on, so their neighbours' counts and shares take in part of that weight.", "The empty d shell of Sr is projected on for the shares, and not for the counts.", "The d shells of Sr and La are wide enough to take in part of the neighbours' states, so their weight in the filled states and at the Fermi level can be too high.", "The f shell of La is empty in the free atom, so its count is mixed in from other states, and its weight in the filled states and at the Fermi level depends much on the projection.", "The remaining notes are on the crystal's structure and ground state.", "r²SCAN+U can choose the wrong magnetic order, or give one to a crystal that really has none."], "caution": "The crystal's structure or ground state is in some doubt; see the notes after the results.", "structure": {"cell": {"a": 5.524, "c": 13.387}, "sites": [["Sr", "3a", 0, 0, 0], ["La", "3b", 0, 0, 0.5], ["Fe", "6c", 0, 0, 0.2501], ["O", "9d", 0.4613, 0, 0], ["O", "9e", 0.5516, 0, 0.5]], "relaxed_in": "r²SCAN+U (U = 2.5 eV on Fe)", "starting_structure": "a calculated one from the Materials Project"}, "values": {"filled_shells": {"La 5d": {"electrons_per_atom": 1.1, "centre_eV": -3.58, "lower_mark_eV": -5.9, "upper_mark_eV": -2.0}, "La 4f": {"electrons_per_atom": 0.2, "centre_eV": -2.72, "lower_mark_eV": -5.1, "upper_mark_eV": -1.6}, "Fe 3d": {"electrons_per_atom": 5.6, "centre_eV": -6.51, "lower_mark_eV": -7.9, "upper_mark_eV": -2.8}, "O 2p": {"electrons_per_atom": 5.1, "centre_eV": -3.15, "lower_mark_eV": -5.9, "upper_mark_eV": -1.5}}, "states_at_the_fermi_level_per_eV_per_atom": 0.1, "mean_states_per_eV_per_atom_in_ranges_from_the_fermi_level": {"−1.5 to 0 eV": 0.22, "−0.3 to 0 eV": 0.1, "0 to 0.3 eV": 0.12, "0 to 1.5 eV": 0.15}, "shares_at_the_fermi_level_percent": {"O 2p": 73, "Fe 3d": 23, "the rest": 4}, "states_at_the_fermi_level_per_eV_per_atom_of_its_element": {"Sr 4d": 0.002, "La 5d": 0.004, "La 4f": 0.004, "Fe 3d": 0.12, "O 2p": 0.13}}, "ground_state": {"method": "r²SCAN+U", "program": "our DFT code", "energy_above_hull_meV_per_atom": 13, "magnetic_order": "ferromagnetic"}, "notes_on_the_results": {"notes": ["Within 1.5 eV of the Fermi level the density of states, per eV and atom and averaged over about 0.1 eV, is highest (0.74) at the lower end of that range. Within 1.5 eV of the Fermi level it is lowest (0.091) at −0.10 eV.", "The remaining notes are on the crystal's structure and ground state.", "Another structure of this formula, one built by analogy with a form of CaLaFe₂O₆, in space group P2_1/m, lies 6 meV per atom below the crystal.", "The Fe ions lie on a symmetry axis and, by a rough count from the net moment, may have their d level partly filled, and no run started from a Jahn–Teller distortion that alternates from ion to ion. So r²SCAN+U could have missed a gap that needs such a distortion, or an order of the orbitals or charges.", "The electrons with a U may settle in several states, and this is the lowest that a search found in this cell.", "The crystal comes out as a metal with its U, which suits insulators: a U favours moments, and an order of charges or orbitals that would open a gap can be missed."]}, "run_times": {"this_property": ["Our DFT code, r²SCAN+U single point with density of states, 2 runs (10 atoms, 8×8×8 k-mesh, 15×15×15 k-mesh for the density of states, spin-polarised): 75 to 92 s each on 16 vCPUs (AMD EPYC).", "Of these, the runs added for the analysis of the shells (methods run: r²SCAN+U) used 25 vCPU-minutes.", "Of these, the runs added for the analysis of the Fermi level (methods run: r²SCAN+U) used 20 vCPU-minutes.", "A calculation may also rest on runs that weren't added for it."]}}